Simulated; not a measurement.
{"formula": "C8H10N4OS2", "space_group": "P2_1", "property": "band gap", "method": {"name": "HSE06, without phonons or spin–orbit coupling, but for the values that name the coupling", "program": "dft", "known_error": ""}, "notes": ["Coordinates of k are in the reciprocal axes of the conventional cell."], "caution": "The crystal's structure or ground state is in some doubt; see the notes after the results.", "values": {"band_gap_eV": 2.35, "gap_type": "direct", "valence_top_at": "zone-boundary point k = (0, 0, 0.5)", "conduction_bottom_at": "zone-boundary point k = (0, 0, 0.5)", "least_direct_gap_eV": 2.35, "band_gap_with_spin_orbit_eV": 2.35}, "structure": {"cell": {"a": 3.837, "b": 6.358, "c": 20.817, "beta": 92.53}, "sites": [["C", "2a", 0.0474, 0, 0.3065], ["C", "2a", 0.0836, 0.8593, 0.4182], ["C", "2a", 0.085, 0.5583, 0.8564], ["C", "2a", 0.1637, 0.8364, 0.354], ["C", "2a", 0.2375, 0.3247, 0.2102], ["C", "2a", 0.317, 0.5376, 0.4393], ["C", "2a", 0.4097, 0.5188, 0.3756], ["C", "2a", 0.4377, 0.2652, 0.9334], ["H", "2a", 0.0413, 0.5014, 0.5652], ["H", "2a", 0.0382, 0.4341, 0.2252], ["H", "2a", 0.3249, 0.8494, 0.2366], ["H", "2a", 0.2428, 0.2556, 0.9698], ["H", "2a", 0.3454, 0.3801, 0.1657], ["H", "2a", 0.4418, 0.3099, 0.2478], ["H", "2a", 0.3856, 0.8963, 0.0564], ["H", "2a", 0.3759, 0.4116, 0.4732], ["H", "2a", 0.4509, 0.8818, 0.6406], ["H", "2a", 0.4189, 0.6173, 0.0684], ["O", "2a", 0.1336, 0.6497, 0.6787], ["N", "2a", 0.0899, 0.1155, 0.199], ["N", "2a", 0.1514, 0.9658, 0.2461], ["N", "2a", 0.1598, 0.7085, 0.4612], ["N", "2a", 0.3337, 0.6688, 0.3327], ["S", "2a", 0.1457, 0.7204, 0.9178], ["S", "2a", 0.2312, 0.2945, 0.8549]], "relaxed_in": "r²SCAN+rVV10", "starting_structure": "a measured one from the Crystallography Open Database"}, "ground_state": {"method": "r²SCAN+rVV10", "program": "dft", "energy_above_hull_meV_per_atom": 255, "band_gap_eV": 1.53, "magnetic_order": "none"}, "notes_on_the_results": {"notes": ["The valence bands are as high at Γ, to within 0.01 eV.", "Spin–orbit coupling doesn't change the gap in r²SCAN on this structure, and so is taken not to change HSE06's.", "The remaining notes are on the crystal's structure and ground state.", "Its volume ends 7% smaller and its cell's a ends 6% shorter than in the measured structure from which it began. The calculation leaves out thermal and zero-point expansion."]}, "run_times": {"this_property": ["HSE06 single point with band energies (50 atoms, 18 k-points, bands at 6 k-points): 37 s on 16 vCPUs (AMD EPYC).", "r²SCAN single point (50 atoms, 18 k-points): 21 s on 4 vCPUs (AMD EPYC).", "r²SCAN single point (50 atoms, 80 k-points): 17 s on 16 vCPUs (AMD EPYC).", "r²SCAN single point with band energies, 2 runs (50 atoms, 18 k-points): 11 s (bands at 12 k-points) and 23 s (bands at 59 k-points) on 16 vCPUs (AMD EPYC).", "r²SCAN+SOC single point with band energies (50 atoms, 18 k-points, with a search for the band edges over many further k-points): 89 s on 16 vCPUs (AMD EPYC).", "Together these used 49 vCPU-minutes.", "Of these, the runs added for a study of the band edges with spin–orbit coupling (methods run: r²SCAN, r²SCAN+SOC) used 39 vCPU-minutes.", "A calculation may also rest on runs that weren't added for it."]}}